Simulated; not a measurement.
{"formula": "ErPO4", "space_group": "I4_1/amd", "property": "relaxed structure and ground state", "method": {"name": "r²SCANh", "program": "our DFT code", "in_general": "The crystal is relaxed with density functional theory in our DFT code, a plane-wave PAW code, using r²SCANh, a hybrid of r²SCAN with a tenth of exact exchange, with spin. DFT starts from a learned potential's guess (PET-MAD or PET-OMat) where that lies near the starting structure, and from the starting structure too where the guess goes far. A few collinear magnetic orders are tried wherever a moment survives, and the relaxation keeps the starting symmetry unless such an order lowers it. All this is at 0 K, for perfectly ordered crystals, without zero-point energy, spin–orbit coupling, a Hubbard U or long-range dispersion forces. Here r²SCAN relaxes each crystal first and searches its magnetic orders. r²SCANh then relaxes it again on a coarser k-mesh, and its energy is corrected to the usual mesh by the change that r²SCAN shows between the two. That leaves an error of about 2 meV per atom in an insulator, and up to 20 in a metal. Where both functionals give a crystal no moments and a gap of over 0.15 eV, and r²SCAN shows that the coarser mesh displaces its structure, that is corrected in the same way.", "caveats": ["Holding 4f in the core can leave false steps in formation energy against La and Lu, which keep it in the valence. We haven't measured them in r²SCANh. A frozen 4f shell overstates the lanthanides' contraction. In our r²SCAN tests against measured cells, insulators' volumes were typically 2% too large with Pr or Nd and 1 to 2% too small with Dy to Tm, against 0.5% too large with Y, La or Lu.", "Our PAW files hold the 4f electrons of Er in the core, as those of a trivalent ion, so its 4f moments and levels are left out unless a method treats that shell by name."]}, "notes": ["Er is calculated as trivalent, with its 4f electrons held in the core, so their moment and levels are left out. Its PAW file is pslibrary's, regenerated by Quantum ESPRESSO 7.5's atomic code with an added f projector that was set by agreement with VASP.", "Holding 4f in the core can leave false steps in formation energy against La and Lu, which keep it in the valence. We haven't measured them in r²SCANh. A frozen 4f shell overstates the lanthanides' contraction. In our r²SCAN tests against measured cells, insulators' volumes were typically 2% too large with Pr or Nd and 1 to 2% too small with Dy to Tm, against 0.5% too large with Y, La or Lu."], "values": {"volume_Å3_per_atom": 11.55, "density_g_per_cm3": 6.28, "band_gap_eV": 7.93, "least_direct_gap_eV": 7.95, "magnetic_order_without_4f_moments": "none"}, "structure": {"origin_choice": 2, "cell": {"a": 6.82, "c": 5.961}, "sites": [["Er", "4a", 0, 0.75, 0.125], ["P", "4b", 0, 0.25, 0.375], ["O", "16h", 0, 0.0743, 0.214]], "relaxed_in": "r²SCANh", "starting_structure": "a measured one from the Crystallography Open Database", "before_relaxation": {"space_group": "I4_1/amd", "origin_choice": 2, "cell": {"a": 6.851, "c": 5.997}, "sites": [["Er", "4a", 0, 0.75, 0.125], ["P", "4b", 0, 0.25, 0.375], ["O", "16h", 0, 0.0743, 0.216]]}}, "measured": ["Measured at an unlisted temperature: a = 6.851 Å and c = 5.997 Å (Ni et al., American Mineralogist 80, 21, 1995; COD 9001658). The relaxed volume is 1.5% smaller. In the measured cell, the relaxed fractional coordinates put every atom within 0.02 Å of its measured place."], "notes_on_the_results": {"notes": ["Relaxed ErPO₄: space group I4_1/amd, 12 atoms in the primitive cell, 11.55 Å³ per atom, 6.28 g/cm³", "Neighbours: Er has 8 O (4 at 2.27 and 4 at 2.35 Å) [distorted ErO₈ triangular dodecahedron]. P has 4 O at 1.54 Å. O has 1 P at 1.54 Å and 2 Er at 2.27 and 2.35 Å. The shortest Er–Er distance is 3.72 Å.", "Formation energy: −3.374 eV per atom, from hcp Er (space group P6_3/mmc), black P (space group Cmce; measured enthalpies usually start from red P or else from white P, which lies higher) and O₂ molecules.", "Magnetism: no moments. Er's 4f moment is left out, since its 4f electrons are held in the core.", "r²SCAN had relaxed the crystal to 11.62 Å³ per atom.", "Band gap (r²SCANh): 7.93 eV, indirect, from Γ to a point near k = (0.34, 0.34, 0). The least direct gap is 7.95 eV, at Γ. On this structure r²SCAN's gap is 6.99 eV, and its least direct gap is 7.02 eV. Here k is in the reciprocal axes of the conventional cell."]}, "run_times": {"this_calculation": ["Our DFT code, r²SCAN single point, 4 runs (12 atoms): from 6 s (4×4×4 k-mesh, spin-polarised) to 11 s (256 k-points) on 4 vCPUs (Intel Xeon), summing to 32 s.", "Our DFT code, r²SCAN relaxation (12 atoms, 4×4×4 k-mesh, 6 steps): 11 s on 4 vCPUs (Intel Xeon).", "Our DFT code, r²SCANh relaxation (12 atoms, 3×3×3 k-mesh, 4 steps): 33 s on 16 vCPUs (Intel Xeon).", "Our DFT code, r²SCAN single point with band energies, 2 runs (12 atoms, 4×4×4 k-mesh): 8 s (bands at 10 k-points) and 12 s (bands at 50 k-points) on 4 vCPUs (Intel Xeon).", "Our DFT code, r²SCANh single point with band energies (12 atoms, 32 k-points, bands at 1 k-point): 17 s on 16 vCPUs (Intel Xeon).", "Together these used 18 vCPU-minutes."]}}